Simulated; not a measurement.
{"title": "Diffusion of Sb through IrSi, by Si vacancies", "series": ["Guests in IrSi, on the Si site", "Sb in silicides, on a non-metal's site"], "method": "Plane-wave PAW DFT in our DFT code, in a neutral periodic cell of the ideal crystal, of fixed size, at 0 K, with no zero-point energy or spin–orbit coupling. The learned potential PET-OMat-S 1.0 proposed starting structures, and gives none of the values. r²SCAN relaxed them with quicker settings: a 2×2×2 k-mesh, a smearing of 0.2 eV, coarser grids, larger cores for a host's late metals, and plane waves that fade out around 390 eV. r²SCAN's energies are single points at those structures, on a 6×6×5 mesh (interpolated from a coarser one) with that cutoff at 570 eV and a search for lower electronic and magnetic states, and are extrapolated from a smearing of 0.1 eV to none. PBEsol, RPBE and optB86b-vdW gave single points on the coarse mesh, with spin only where r²SCAN has moments and with those structures stretched to each one's own lattice, and take r²SCAN's correction for the mesh.", "search": "The potential found 22 forms and tried 86 paths between them. r²SCAN then made 16 relaxations, screened the saddles that could matter by single points, and made 7 climbing-image elastic bands, from bent starts. No saddle's vibrations were calculated. The search allows one vacancy, within 4.9 Å of the guest, and at most one host atom on a wrong site, so it leaves out clusters of vacancies. This is diffusion through the perfect lattice, while in a real film grain boundaries are often much faster.", "definitions": "The migration barrier is the highest saddle of the lowest path found on which the guest can travel without end, over the defect's lowest form. The pair has to travel as a whole, so the vacancy must also get round the guest, or leave it and come back. A binding energy is positive where the two attract. The activation energies are the highest saddle over the lone guest on its site, with and without the cost of making the vacancy, and hold at low temperature while few guests are paired. But where a vacancy costs less than the binding energy, most guests on these sites are paired in equilibrium, so the one with equilibrium vacancies counts from the pair, and equals the migration barrier. Clusters aren't allowed for. A guest that prefers another sort of site has to pay that difference too. A removed host atom goes to a reservoir at either of two limits. Each is where the host meets that pure element (face-centred cubic Ir; diamond-cubic Si) or, if that comes first, where the other element's vacancies cost nothing. Each method has its own limits, which are named as in r²SCAN. These are outer bounds, which ignore antisites, the host's other compounds and any that the guest would form. A relaxation volume is by how much the defect would swell the crystal at a fixed shape (which the bulk modulus also assumes), and directions are on the conventional cell's three axes.", "known_errors": "Against measurements, the main method's activation energies with equilibrium vacancies, taken at a pure element's chemical potential or midway between the two and not at these records' narrower limits, were 51% off on average (2.25 eV, and at worst 101% too high, for Mo in MoSi₂) for 10 cases in TiC, ZrC, NbC, NiAl, MoSi₂, TiSi₂, CoSi₂ and TiN, and 9 were too high. That misses our mark for the values. The other functionals erred alike. The cell's size and the search's limits explain a part. The rest, which wasn't tested, is probably that real samples are off stoichiometry, and diffuse by clusters of defects or along boundaries. So diffusion in a real film may be many decades faster. The barrier wasn't checked apart from the other terms. In tests, a final mesh 1.6 times as dense moved 9 barriers by 0.01 eV on average (0.4% of their size, and 0.03 eV at most), and 21 vacancies' formation energies by 0.03 eV on average (1.4% of their size, and 0.13 eV at most). Cells of twice the size moved 14 barriers by 0.09 eV on average (3.0% of their size, and 0.39 eV at most), and 12 vacancies' formation energies by 0.07 eV on average (2.3% of their size, and 0.29 eV at most). VASP in our DFT code's place moved 7 barriers by 0.01 eV on average (0.3% of their size, and 0.02 eV at most), and 4 vacancies' formation energies by 0.01 eV on average (0.3% of their size, and 0.02 eV at most). The search can miss a lower path or form. Of 53 routes that a test searched again, twice as hard and with other potentials, 4 ended with a saddle or a resting form over 0.1 eV lower, and 2 with one that much higher, by up to 23% of the barrier. Binding energies are less sure in proportion. The denser mesh moved 7 of them by 0.03 eV on average (9% of their size, and 0.06 eV at most), and the larger cells moved 10 by 0.04 eV (10%, and 0.14 eV at most).", "doubts": ["Some of these results are doubtful; see the notes after them."], "host": {"name": "IrSi", "structure": "MnP type", "space_group": "Pnma (62)", "r²SCAN lattice constants, Å": [5.54, 3.259, 6.265], "r²SCAN bulk modulus, GPa": 242, "supercell": "96 sites, at least 11.61 Å from their images", "formation energy, eV per atom": {"r²SCAN": -0.73, "PBEsol": -0.73, "RPBE": -0.66, "optB86b-vdW": -0.65}, "r²SCAN mean Bader charges, e": {"Ir": -1.32, "Si": 1.32}, "r²SCAN chemical potentials, in eV from the pure elements'": {"Ir-rich": {"Ir": 0.0, "Si": -1.46}, "Si-rich": {"Ir": -1.46, "Si": 0.0}}}, "values": {"migration barrier, eV": {"r²SCAN": 1.52, "PBEsol": 1.59, "RPBE": 1.41, "optB86b-vdW": 1.47}, "vacancy's formation energy, eV": {"against pure Si": {"PBEsol": 3.62, "RPBE": 3.24, "optB86b-vdW": 3.47}, "Ir-rich": {"PBEsol": 2.17, "RPBE": 1.91, "optB86b-vdW": 2.17}, "Si-rich": {"PBEsol": 3.62, "RPBE": 3.24, "optB86b-vdW": 3.47}}, "activation energy with equilibrium vacancies, eV": {"Ir-rich": {"PBEsol": 3.28, "RPBE": 2.87, "optB86b-vdW": 3.2}, "Si-rich": {"r²SCAN": 4.57, "PBEsol": 4.74, "RPBE": 4.2, "optB86b-vdW": 4.5}}, "binding energy of the lowest pair, eV": {"r²SCAN": 0.47, "PBEsol": 0.47, "RPBE": 0.45, "optB86b-vdW": 0.44}, "activation energy at a fixed concentration of vacancies, eV": {"r²SCAN": 1.05, "PBEsol": 1.12, "RPBE": 0.96, "optB86b-vdW": 1.03}, "r²SCAN binding energy of a pair 4.81 Å apart, partly with the quicker settings, eV": 0.02, "the path's highest hop that moves the guest": {"in which": "the guest moves 2.38 Å", "its top over the lowest pair, eV": {"r²SCAN": 1.42, "PBEsol": 1.28, "RPBE": 1.24, "optB86b-vdW": 1.27}}, "directions": "That barrier is for travel along [0 1 0] or any equivalent. A vacancy that goes further than 4.9 Å from the guest wasn't tried, and might open more directions at that barrier.", "migration barrier in all three dimensions (an upper bound), eV": {"r²SCAN": 3.16, "PBEsol": 3.16, "RPBE": 2.92, "optB86b-vdW": 3.01}}, "rates": {"about": "Each is log₁₀ of a rate in s⁻¹, as ν exp(−E/kT) with that functional's energy. ν is 4.4 THz, the frequency in a sine-shaped well of the limiting hop's r²SCAN height, length and mass. That leaves out the entropy and the number of equivalent hops, which can add two or more decades, and an error of 0.1 eV is 0.75 decades at 400 °C.", "one pair's passages over the highest saddle": {"100 °C": {"r²SCAN": -7.9, "PBEsol": -8.8, "RPBE": -6.4, "optB86b-vdW": -7.3}, "400 °C": {"r²SCAN": 1.2, "PBEsol": 0.8, "RPBE": 2.1, "optB86b-vdW": 1.6}, "800 °C": {"r²SCAN": 5.5, "PBEsol": 5.2, "RPBE": 6.0, "optB86b-vdW": 5.7}}}, "the lowest form, in r²SCAN": {"form": "The guest is on a site of Si, 0.22 Å from its centre. Empty site: Si (2.5 Å from the guest).", "guest's nearest atoms' distances, Å": {"Ir": [2.55, 2.62, 2.62, 2.67, 2.71, 2.81], "Si": [2.75, 3.12]}, "guest's Bader charge, e": 0.73, "guest's Bader volume, Å³": 17.1, "guest's moment, μB": 0.0, "relaxation volume, Å³": 3.9, "atoms around the guest (x y z from it, Å)": "Ir -0.85 -1.81 1.59; Ir -0.91 2.00 1.42; Ir -0.84 0.17 -2.48; Ir 1.97 0.15 -1.80; Ir 1.95 -1.66 0.89; Si -1.92 1.77 -0.89; Ir 1.91 1.89 0.83; Si 0.13 -3.12 -0.14; Si -2.50 0.09 2.21; Si 0.18 3.44 -0.12"}, "the highest saddle, in r²SCAN": {"on a hop in which": "an atom of Si moves 3.69 Å", "that atom's nearest atoms' distances, Å": {"Ir": [2.3, 2.35, 2.46, 2.51, 2.54, 2.69], "Si": [2.4, 2.42]}, "guest's nearest atoms' distances, Å": {"Ir": [2.56, 2.58, 2.6, 2.69, 2.7, 2.78], "Si": [2.81, 3.13]}, "guest's Bader charge, e": 0.8, "guest's Bader volume, Å³": 16.9, "guest's moment, μB": 0.0, "relaxation volume, Å³": 6.8, "atoms around the guest (x y z from it, Å)": "Ir -0.88 -1.82 1.57; Ir -0.84 0.38 -2.40; Ir -0.94 1.98 1.41; Ir 1.93 0.27 -1.85; Ir 1.90 -1.71 0.86; Ir 1.87 1.89 0.81; Si -1.95 1.83 -0.86; Si 0.07 -3.12 -0.17; Si -2.55 0.08 2.19; Si 0.15 3.42 -0.16"}, "path": {"about": "Energies here are r²SCAN's with the quicker settings, over form A, which is the lowest with the final ones. These hops can be repeated without end, and each round advances the guest by 1.63 Å along [0 1 0] on average.", "forms": {"A": {"energy, eV": 0.0, "form": "The guest is on a site of Si, 0.22 Å from its centre. Empty site: Si (2.5 Å from the guest)."}, "B": {"energy, eV": 0.55, "form": "The guest is on a site of Si, 0.17 Å from its centre. Empty site: Si (5.0 Å from the guest)."}}, "hops": [{"from": "A", "to": "B", "in which": "an atom of Si moves 3.69 Å", "top, eV": 1.52}, {"from": "B", "to": "A", "in which": "an atom of Si moves 3.69 Å", "top, eV": 1.52}, {"from": "A", "to": "A", "in which": "the guest moves 2.38 Å", "top, eV": 1.43}]}, "notes_on_the_results": {"doubts": ["A host atom's hop limits the path, and atoms can take wrong sites well under its top. Cycles with two host atoms on wrong sites weren't tried, so the barrier is an upper bound."]}, "run_times": ["r²SCAN relaxation of the perfect supercell, in our DFT code (96 atoms): 40 s on 16 vCPUs (AMD EPYC).", "r²SCAN single points at the full cutoff, on the fine mesh with a search for lower electronic states, and on the coarse mesh, in our DFT code, 7 runs (95 to 96 atoms): 32 to 37 s each on one H100.", "single points in PBEsol, RPBE, optB86b-vdW, in our DFT code, 4 runs (95 to 96 atoms): 10 to 25 s each on one H100.", "relaxations of a reference crystal or molecule in each functional, in our DFT code, 8 runs (1 to 8 atoms): 8 to 105 s each on 8 vCPUs (AMD EPYC).", "a search for forms and paths with the learned potential PET-OMat-S 1.0, which only proposes structures (95 atoms): 879 s on 8 vCPUs (AMD EPYC).", "a stretch of the search for the lowest path, which is many r²SCAN relaxations and elastic bands, in our DFT code (95 atoms): 142 s on one H100.", "a search for single sites' forms with the learned potential PET-OMat-S 1.0, which only proposes structures, 2 runs (95 to 96 atoms): 40 to 325 s each on 4 vCPUs (AMD EPYC, Intel Xeon).", "r²SCAN relaxations of one site, in our DFT code, 2 runs (95 to 96 atoms): 49 to 155 s each on 8 vCPUs (AMD EPYC, AMD EPYC 9755)."]}